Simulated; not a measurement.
{"formula": "LaBi3V4O16", "space_group": "C222", "property": "effective masses", "method": {"name": "r²SCAN without spin–orbit coupling or phonons, as the bare bands' conductivity masses, averaged over each edge's carriers at 300 K", "program": "The DFT code and BoltzTraP2 26.3.1", "known_error": "Without spin–orbit coupling, masses in compounds of Tl, Pb, Bi, Po or At can be far off, and in our tests on two lead chalcogenides were about four times the measured ones or more."}, "notes": ["A carrier's mass is the harmonic mean over directions.", "The distance to the next band is the least at one k-point, among the states within 0.1 eV of the edge.", "Spin–orbit coupling on its heavy atoms can change the masses markedly.", "Values are capped at 50 mₑ. A heavier mass is only rough, and the interpolation's noise can make it far too light.", "The calculated cell is nearly 2 copies of a smaller one. That folds the bands, so the next band can be the same one, brought from another wavevector.", "The remaining notes are on the crystal's structure and ground state.", "With spin–orbit coupling a gap in r²SCAN is usually too narrow, so it needn't be nearer the real one than the gap without."], "structure": {"cell": {"a": 6.47, "b": 10.374, "c": 10.4}, "sites": [["La", "2a", 0, 0, 0], ["Bi", "2c", 0.5, 0, 0.5], ["Bi", "4k", 0.25, 0.25, 0.253], ["V", "2b", 0, 0.5, 0], ["V", "2d", 0, 0, 0.5], ["V", "4k", 0.25, 0.25, 0.7449], ["O", "8l", 0.0803, 0.3406, 0.6559], ["O", "8l", 0.0806, 0.1613, 0.8346], ["O", "8l", 0.1663, 0.4093, 0.0904], ["O", "8l", 0.1682, 0.0903, 0.4099]], "relaxed_in": "r²SCAN", "starting_structure": "a guess, made by putting other elements into another crystal's structure, and relaxing or resizing it with learned potentials"}, "values": {"electron_mass_mₑ": 2.1, "electron_masses_by_direction_mₑ": {"along a": 0.81, "along b": 6.8, "along c": "over 50"}, "electron_density_of_states_mass_mₑ": 7.3, "effective_density_of_conduction_states_at_300_K_per_cm3": 5e+20, "distance_to_the_next_conduction_band_eV": 0.07, "hole_mass_mₑ": 1.9, "hole_masses_by_direction_mₑ": {"along a": 0.75, "along b": 4.2, "along c": 29}, "hole_density_of_states_mass_mₑ": 4.9, "effective_density_of_valence_states_at_300_K_per_cm3": 2.7e+20, "distance_to_the_next_valence_band_eV": 0.12}, "ground_state": {"method": "r²SCAN", "program": "dft", "energy_above_hull_meV_per_atom": 3, "magnetic_order": "none"}, "notes_on_the_results": {"notes": ["Electrons: 0.81 mₑ along a, 6.77 along b and 65 along c, with a harmonic mean of 2.14. Their density-of-states mass, with all bands and valleys, is 7.32 mₑ. At the edge's own wavevector, the next band lies 0.31 eV higher. Among the states within 0.1 eV of the edge, that vertical distance falls to about 0.07 eV.", "The remaining notes are on the crystal's structure and ground state.", "Without spin–orbit coupling, a wide gap in r²SCAN of an oxide of Bi is typically within about 10% of the measured edge of absorption."]}, "run_times": {"this_property": ["r²SCAN single point with band energies, 5 runs (24 atoms, 32 k-points): from 17 s (bands at 32 k-points) to 1.8 min (bands at 256 k-points) on 16 vCPUs, summing to 5.2 min.", "r²SCAN single point with band energies (24 atoms, 32 k-points, bands at 2 k-points): 21 s on 4 vCPUs (AMD EPYC).", "BoltzTraP2, band interpolation and Boltzmann transport (24 atoms, 7 bands, 445 irreducible k-points): 3 s on 4 vCPUs (AMD EPYC).", "Together these used 85 vCPU-minutes."]}}